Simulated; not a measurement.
{"formula": "Na2SrPaS4", "space_group": "I-4m2", "property": "relaxed structure and formation energy", "method": {"name": "r²SCAN+rVV10", "program": "dft", "known_error": "On compounds of Pa to Cm in our tests, with or without rVV10, it missed over 50 measured formation enthalpies by 0.07 to 0.08 eV per atom and 147 volumes by 2.2% on average. Its competing phases and elements may have used any of our builds. Put on one zero, their energies agreed within 0.13 meV per atom in nine of ten, but about one magnetic run in fifty ended in another state."}, "notes": ["A learned potential took the relaxation's first steps, and DFT finished it. No distortion of lower symmetry was looked for, except any that an order of spins or orbitals brings, so the crystal may be unstable against one.", "The values with spin–orbit coupling rest on a further run, with no atom moved and the spins started along c. All the others leave it out. With Pa to Cm we haven't tested the coupling's effect on the formation energy against measurement, and it can differ much between functionals and between programs.", "The hull is built from a list of measured and predicted phases of these elements, in the same method. Most of those were relaxed by a learned potential and then loosely by DFT, which in a few left the potential's cell as it was.", "In our tests the cohesive energies of Th to Cm missed by up to 1 eV per atom.", "A label such as Na1 counts that element's sites, in the structure's order.", "Our list of phases has no other structure of this formula, so none was compared.", "Few compounds of Pa have been made, so a missing competing phase is likelier than usual.", "A partly filled 5f shell has several states in r²SCAN, and a calculation can end in one that is up to 0.1 eV per atom above the lowest, with another gap and another ranking of the magnetic orders.", "The moments on protactinium are the spins alone, without the orbital moment, which opposes the spin and is usually as large or larger. The real moments on protactinium, and their order, may be quite different, or they may vanish.", "Protactinium has no stable isotope, so this crystal is radioactive.", "Its gap is called direct or indirect in the zone of the magnetic cell, which is twice as large as the crystal's primitive cell and folds its bands. r²SCAN puts the filled 5f levels of protactinium too high and the empty ones too low, so the real gap may be much wider than r²SCAN's.", "Its two gaps alone don't show whether spin–orbit coupling has inverted the bands.", "With spin–orbit coupling a gap in r²SCAN+rVV10 is usually too narrow, unless the bands are inverted, so it needn't be nearer the real one than the gap without.", "r²SCAN+rVV10 can choose the wrong magnetic order, or give one to a crystal that really has none."], "structure": {"cell": {"a": 5.694, "c": 11.998}, "sites": [["Na", "2a", 0, 0, 0], ["Na", "2c", 0, 0.5, 0.25], ["Sr", "2b", 0, 0, 0.5], ["Pa", "2d", 0, 0.5, 0.75], ["S", "4e", 0, 0, 0.2507], ["S", "4f", 0, 0.5, 0.5279]], "relaxed_in": "r²SCAN+rVV10", "before_relaxation": {"source": "a calculated one from the Alexandria database", "space_group": "I-4m2", "cell": {"a": 5.695, "c": 12.345}, "sites": [["Na", "2a", 0, 0, 0], ["Na", "2c", 0, 0.5, 0.25], ["Sr", "2b", 0, 0, 0.5], ["Pa", "2d", 0, 0.5, 0.75], ["S", "4e", 0, 0, 0.2538], ["S", "4f", 0, 0.5, 0.5343]]}}, "values": {"formation_energy_eV_per_atom": -1.886, "energy_above_hull_meV_per_atom": 43, "cohesive_energy_eV_per_atom": 4.81, "band_gap_eV": 0.77, "gap_is_direct": true, "least_direct_gap_eV": 0.77, "density_g_per_cm3": 4.21, "volume_Å3_per_atom": 24.31, "magnetic_order": "antiferromagnetic", "kind_of_order_is_decided_in_this_method": null, "net_moment_μB_per_formula_unit": 0.0, "formation_energy_with_spin_orbit_eV_per_atom": -1.883, "band_gap_with_spin_orbit_eV": 0.6, "dimensions_of_bonding": 3, "is_polar": false, "nearest_neighbours_Å": {"Pa–S": 2.67, "Na–S": 2.85, "Sr–S": 2.87}, "neighbours": {"Na1": "6 S (4 at 2.87 and 2 at 3.01 Å) [NaS₆ octahedron, angles 83 to 97°]", "Na2": "6 S (4 at 2.85 and 2 at 3.33 Å) [NaS₆ octahedron, uneven bonds]", "Sr": "6 S (4 at 2.87 and 2 at 2.99 Å) [SrS₆ octahedron, angles 83 to 97°]", "Pa": "6 S (2 at 2.67 and 4 at 2.85 Å) [PaS₆ octahedron]", "S1": "3 Na (2 at 2.85 and 1 at 3.01 Å), 2 Pa at 2.85 Å and 1 Sr at 2.99 Å", "S2": "1 Pa at 2.67 Å, 3 Na (2 at 2.87 and 1 at 3.33 Å) and 2 Sr at 2.87 Å"}, "lowest_mixture_of_other_formulas": [{"formula": "Na2PaS3", "space_group": "C2/m", "share_of_atoms": 0.75, "formation_energy_eV_per_atom": -1.742, "structure_is_by_analogy": true}, {"formula": "SrS", "space_group": "Fm-3m", "share_of_atoms": 0.25, "formation_energy_eV_per_atom": -2.489, "structure_is_from": "the Materials Project"}], "energy_above_that_mixture_meV_per_atom": 43}, "notes_on_the_results": {"notes": ["Through its 6 S, Na1 shares edges with 4 Na, 4 Sr and 4 Pa, and corners with 4 Na (Na–S–Na 167°) and 2 Sr. Through its 6 S, Na2 shares edges with 4 Na, 4 Sr and 4 Pa, and corners with 4 Na (Na–S–Na 180°) and 2 Pa. Through its 6 S, Sr shares edges with 8 Na and 4 Pa, and corners with 2 Na and 4 Sr (Sr–S–Sr 167°). Through its 6 S, Pa shares edges with 8 Na and 4 Sr, and corners with 2 Na and 4 Pa (Pa–S–Pa 180°).", "The formation energy is relative to bcc Na, fcc Sr (ferromagnetic in r²SCAN+rVV10, unlike the real metal; the moments lower that metal by about 8 meV per Sr atom), tetragonal Pa and orthorhombic S₈.", "A run with spin–orbit coupling can settle in several states, so it was started both afresh and from the saved density of a run without the coupling. The start from the density gives the values with the coupling, since it ended 117 meV per Pa atom below the fresh start, which had a gap of 0.45 eV. These starts can't rule out a still lower state. Each run that read the density was on the DFT code, and its time includes a repeat of the run that saved it."]}, "run_times": {"relaxation_and_ground_state": ["The learned potential PET-MAD, first guess at the structure, which DFT may not use (8 atoms): 20 s on 4 vCPUs (AMD EPYC).", "r²SCAN+rVV10 single point, 8 runs (spin-polarised): from 25 s (8 atoms, 72 k-points, light settings) to 92 s (8 atoms, 256 k-points) on 4 vCPUs (Intel Xeon), summing to 6.6 min.", "r²SCAN+rVV10 single point, 3 runs (16 atoms, spin-polarised): from 24 s (54 k-points, light settings) to 47 s (5×5×5 k-mesh) on 16 vCPUs (Intel Xeon), summing to 1.7 min.", "r²SCAN+rVV10 relaxation, 2 runs (8 atoms, spin-polarised): 72 s (5×5×5 k-mesh, 6 steps) and 76 s (200 k-points, 5 steps) on 16 vCPUs (Intel Xeon).", "r²SCAN+rVV10 single point (8 atoms, 75 k-points, light settings): 8 s on 4 vCPUs (Intel Xeon).", "r²SCAN+rVV10 single point with band energies, 3 runs (16 atoms, spin-polarised): from 40 s (36 k-points, bands at 12 k-points) to 2.0 min (5×5×5 k-mesh, bands at 76 k-points) on 16 vCPUs (Intel Xeon), summing to 3.7 min.", "r²SCAN+rVV10+SOC single point with band energies, 2 runs (16 atoms, 36 k-points): 32 s (bands at 12 k-points) and 40 s (with a search for the band edges over many further k-points) on 16 vCPUs (Intel Xeon).", "r²SCAN+rVV10+SOC single point with band energies, 2 runs (16 atoms, 36 k-points): 9.6 min (bands at 12 k-points) and 18 min (with a search for the band edges over many further k-points) on 4 vCPUs (Intel Xeon).", "Together these used 4.7 vCPU-hours."]}}